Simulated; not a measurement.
{"formula": "Zr8Ta", "space_group": "I4/mmm", "property": "electric field gradients and quadrupole couplings", "method": {"name": "r²SCAN", "program": "dft", "known_error": "In our tests on 74 crystals, 83 quadrupole couplings of various elements lay typically 10% from the measured ones, and within 25% four times in five, though small ones can be far off."}, "notes": ["The gradients are for atoms at rest. Vzz is the tensor's principal value of largest size. A coupling is the size of eQVzz/h, for the isotope's tabulated quadrupole moment Q (Stone, IAEA, INDC(NDS)-0833, 2021). A site's number counts its element's sites in the structure's order.", "Spin–orbit coupling is left out, which can move the gradients at and beside Ta. In our tests it moved some heavy elements' by next to nothing, and Bi's in Bi₂Se₃ by over half."], "caution": "Some of these results are doubtful; see the notes after them.", "values": {"sites": {"Zr1": {"Vzz_1e21_V_per_m2": 2.41, "asymmetry": 0.18, "isotope": "91Zr", "quadrupole_coupling_size_MHz": 10.3, "highest_NQR_line_MHz": 3.06}, "Zr2": {"Vzz_1e21_V_per_m2": -2.46, "asymmetry": 0.18, "isotope": "91Zr", "quadrupole_coupling_size_MHz": 10.5, "highest_NQR_line_MHz": 3.12}, "Ta": {"Vzz_1e21_V_per_m2": 0.55, "asymmetry": 0.0, "Vzz_axis": "along c", "isotope": "181Ta", "quadrupole_coupling_size_MHz": 42.3, "highest_NQR_line_MHz": 9.06}}}, "structure": {"cell": {"a": 9.554, "c": 4.476}, "sites": [["Zr", "8h", 0.3381, 0.3381, 0], ["Zr", "8i", 0.3301, 0, 0], ["Ta", "2a", 0, 0, 0]], "relaxed_in": "r²SCAN", "starting_structure": "a calculated one from the Alexandria database"}, "ground_state": {"method": "r²SCAN", "program": "dft", "energy_above_hull_meV_per_atom": 124, "magnetic_order": "none"}, "notes_on_the_results": {"notes": ["At Ta, a coarser mesh of k-points changes the gradient by 14%.", "By Löwdin's projections, Ta's d orbitals hold 3.99 electrons, and dxy + dx²−y² − (dxz + dyz)/2 − dz² is +0.01, with z along the axis of Vzz. These counts move charge from anions to cations, so they compare only between sites with like neighbours, and to about 0.03 electron. A positive imbalance makes Vzz more positive, but uneven p orbitals, which aren't counted, often outweigh it.", "At Zr1 and Zr2, a coarser mesh of k-points may change the gradient by up to a quarter, or by 0.04 × 10²¹ V/m² where it is small."]}, "run_times": {"this_property": ["r²SCAN single point with electric field gradients (9 atoms, 2,187 k-points): 16 s on 16 vCPUs (Intel Xeon).", "r²SCAN single point with electric field gradients (9 atoms, 1,029 k-points): 15 s on 4 vCPUs (AMD EPYC).", "r²SCAN single point (9 atoms, 648 k-points): 28 s on 4 vCPUs (AMD EPYC).", "Together these used 7.1 vCPU-minutes."]}}